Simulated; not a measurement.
{"formula": "Mg3NF3", "space_group": "Pm-3m", "property": "pair of antisites", "of": {"defect": "F and N on each other's sites", "charge": 0}, "method": {"name": "r²SCAN supercell, relaxed in a fixed cell", "program": "dft", "known_error": "It wasn't checked against measurement; in our tests larger cells changed it by up to 0.52 eV, and may change it by more where the two atoms aren't neighbours or leave their sites."}, "notes": ["Two nearby atoms of unlike elements, from among F and N, were exchanged in a supercell of 84 atoms that repeats every 10.3 Å, and all atoms were relaxed in the fixed cell.", "Only the neutral defect was calculated, though in a crystal with a gap a charged one may cost less.", "The remaining notes are on the crystal's structure and ground state.", "The gap in r²SCAN is typically 20 to 30% too narrow, by our tests."], "caution": "Some of these results are doubtful; see the notes after them.", "values": {"energy_to_exchange_two_nearby_atoms_eV": 4.32}, "structure": {"cell": {"a": 4.205}, "sites": [["Mg", "3c", 0, 0.5, 0.5], ["N", "1b", 0.5, 0.5, 0.5], ["F", "3d", 0.5, 0, 0]], "relaxed_in": "r²SCAN", "starting_structure": "a measured one from the Crystallography Open Database"}, "ground_state": {"method": "r²SCAN", "program": "dft", "energy_above_hull_meV_per_atom": 0, "magnetic_order": "none"}, "notes_on_the_results": {"notes": ["The pair is F–N (2.97 Å), whose exchange takes 4.32 eV.", "The mean distance to the atoms that were nearest to each site goes from 2.10 to 1.97 Å with N on F's site (4 Mg) and from 2.10 to 2.26 Å with F on N's site (6 Mg, which end at 2.08 to 2.45 Å).", "The crystal's gap in r²SCAN is 4.47 eV, and the swap leaves 2.0 electrons in it, about 1.3 eV above the valence band, and 2.0 electrons in it, about 1.7 eV above the valence band, and 2.0 electrons in it, about 2.4 eV above the valence band.", "A learned potential (PET-OMat) gave DFT its first guess, and found no other low minimum by pushing the atoms around this pair, leaving aside any in which it goes back. The relaxation kept any symmetry that the pair has, which may be all that stops its atoms from going back."]}, "run_times": {"this_property": ["The learned potential PET-OMat, relaxations of a supercell with an antisite pair (84 atoms, 1 defect position): 31 s on 16 vCPUs (AMD EPYC).", "r²SCAN relaxation in a fixed cell, 2 runs (84 atoms, 8 k-points, 4 steps): 23 to 26 s each on 16 vCPUs (AMD EPYC).", "r²SCAN single point, 3 runs (84 atoms): from 26 s to 35 s (both of those: 8 k-points, spin-polarised) on 16 vCPUs (AMD EPYC), summing to 90 s.", "r²SCAN single point, 2 runs (7 atoms): 5 s (96 k-points) and 8 s (324 k-points) on 4 vCPUs (AMD EPYC).", "Together these used 46 vCPU-minutes.", "Its runs, timed or not, include those on the perfect crystal."]}}